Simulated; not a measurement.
{"formula": "LaCo5", "space_group": "Imma", "property": "surface energy and work function", "of": {"face": "(0 1 0)", "terminations": ["Co, with 2 Co at 0.79 Å beneath it as cut", "LaCo, with Co at 1.44 Å beneath it as cut"]}, "method": {"name": "r²SCAN on a slab", "program": "dft", "known_error": "In our r²SCAN tests on four faces of Fe and Ni, work functions were 0.25 to 1.0 eV too low, and Fe's mean surface energy matched measurement; other magnets' are untested."}, "notes": ["The slab was started in the crystal's magnetic order, and no other was tried at the face.", "The surface stress is rough: in our test on one face of a metal, it went from 0.8 to 1.9 N/m with the mesh and the thickness.", "The moments are sizes, for each element's outermost atoms, however deep those lie. Each is within a sphere whose radius is about 0.4 of its atom's shortest bond, so a change in that bond at the face changes the value by that alone.", "The cut breaks 35.5 La–Co (2.84 to 3.30 Å) and 25.3 Co–Co (2.43 to 2.88 Å) bonds per nm², for the two new faces together.", "The slab's two sides differ, so its energy and stress are their means, and any pair of numbers is in the order of the terminations.", "The slab is bare and stoichiometric. A learned potential (PET-OMat) chose its cut and starting positions, from which r²SCAN relaxed it, with its middle held. A reconstruction may have been missed, and no other thickness was tried.", "The remaining notes are on the crystal's structure and ground state.", "r²SCAN puts the magnetic metals Cr, Fe and Co too low in energy beside many of their compounds, so one that has been made can seem unstable, most of all where that element is among its competing phases.", "r²SCAN can give a metal moments that are too large, or that the real one lacks, and can choose the wrong order."], "structure": {"cell": {"a": 7.782, "b": 8.913, "c": 5.07}, "sites": [["La", "4e", 0, 0.25, 0.7221], ["Co", "4c", 0.25, 0.25, 0.25], ["Co", "8f", 0.2561, 0, 0], ["Co", "8h", 0, 0.0885, 0.2051]], "relaxed_in": "r²SCAN", "starting_structure": "a calculated one from the Materials Project", "slab": {"atoms": 36, "thickness_A": 13.4, "surface_cell": {"a": 5.07, "b": 7.78, "gamma": 90.0}}}, "values": {"mean_surface_energy_J_per_m2": 1.56, "work_function_eV": [4.82, 2.75], "mean_tensile_surface_stress_averaged_over_directions_N_per_m": 1.5, "outer_atoms_move_out_from_slab_middle_A": [{"Co": -0.21}, {"Co": -0.31, "La": 0.1}], "moment_within_spheres_of_topmost_atoms_μB": [{"Co": 2.06}, {"Co": 1.89}], "their_moment_within_spheres_in_the_crystal_μB": [{"Co": 1.79}, {"Co": 1.82}]}, "ground_state": {"method": "r²SCAN", "program": "dft", "energy_above_hull_meV_per_atom": 65, "magnetic_order": "ferromagnetic"}, "notes_on_the_results": {"notes": ["The remaining notes are on the crystal's structure and ground state.", "The crystal's relaxation began in space group Imm2 with 12 atoms in the primitive cell, and ended within 0.03 Å of the higher symmetry of space group Imma."]}, "run_times": {"this_property": ["The learned potential PET-OMat, first guess at the structure, which DFT may not use (12 atoms): 8 s on 4 vCPUs (Intel Xeon).", "The learned potential PET-OMat, screening and relaxations of candidate slabs, 3 runs (at most 96 atoms): from 58 s (1 face) to 3.9 min (12 faces) on 16 vCPUs (AMD EPYC), summing to 6.0 min.", "r²SCAN relaxation in a fixed cell, 6 runs (spin-polarised, cell with vacuum): from 4.1 min (36 atoms, 36 k-points, 7 steps) to 24 min (48 atoms, 24 k-points, 20 steps) on 16 vCPUs (AMD EPYC), summing to 59 min.", "r²SCAN single point, 12 runs (spin-polarised): from 1.8 min (12 atoms, 1,215 k-points) to 14 min (72 atoms, 45 k-points, cell with vacuum) on 16 vCPUs (AMD EPYC), summing to 59 min.", "Together these used 33 vCPU-hours.", "These runs were for 6 cuts of its faces together."]}}